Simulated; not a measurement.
{"material": "amorphous Si₀.₆La₀.₄O₁.₈ on monolayer MoTe₂", "family": "amorphous insulators on monolayer channels", "design": {"channel": "MoTe2", "host": "Si", "guest": "La", "share": 0.4, "nitrogen": 0}, "what": "band alignment of amorphous Si₀.₆La₀.₄O₁.₈ and monolayer MoTe₂, as the mean of 16 stacks", "method": "A stack is periodic, with one perfect trigonal prismatic sheet of 12 formula units between the two faces of a film of the insulator. The film was melted and quenched alone by the learned potential PET-MAD, with every mass set to 25 u, and four hydrogens on each face, which extra anions balance (two H₂O in an oxide). Restraints kept it within 21 Å, the anions apart, and each hydrogen on an anion near its face. That potential, with D3's dispersion, laid the sheet on the film and set the stack's height. Then r²SCAN+rVV10 relaxed its atoms for up to about eight steps at Γ, and r²SCAN at one other k-point lined up the sheet and the film's middle by the potentials at their atoms. The insulator's edges are medians over 6 cells of the glass alone, which PET-MAD quenched and r²SCAN relaxed. They are from PBE0 with 1/ε∞ of exact exchange, in one snapshot of PET-MAD's zero-point and 300 K vibrations. The sheet is cut from the 2H crystal, as r²SCAN+rVV10 relaxes that. Its edges are the free sheet's in HSE06, each moved as spin–orbit coupling moves r²SCAN's. The code is our DFT code, but for the crystal, the spin–orbit shifts and the glass's ε∞, which are VASP's. The optical permittivity is from r²SCAN in VASP.", "check_against_measurements": {"summary": "This method failed its check, against 20 barriers for holes by photoemission on MoS₂ and WS₂ of one or more layers. A change of insulator was 1.31 eV off (root mean square), where 0.5 was allowed and predicting no change gives 1.28. The values were 1.0 eV off, and the worst, one each of TiO₂ and ZnO, 2.5 eV. Three changes of channel on silica were 0.95 eV off, against 0.57. Six conduction edges by internal photoemission were from 0.4 eV too low to 1.4 eV too high. These figures are from before hydrogen was tethered to the anions in the melt. The channel's gap, which the barrier for electrons subtracts, is unchecked, as are the density, the permittivity and the bonds.", "properties": {}}, "caveats": ["The barriers rest on the dipoles of the film's faces, which the potential and the assumed amount of hydrogen set, and the standard errors leave that out. The potential feels no long-range field, and nothing keeps a film unpolarised. So a stack's barriers are for the film's middle, between faces whose own can differ by 2 eV. An insulator that is grown on a sheet may meet it quite differently, and its screening of the sheet's gap isn't included.", "A stack has a gap if r²SCAN gives it over 0.3 eV at its one k-point. The others are averaged in, and the mean is unsound if they are the majority.", "By our own rule, a cell is partly crystallised if its cations' strongest Bragg peak is over half a perfect crystal's. Glassy ones have 0.15 to 0.4 of it, and some lie between.", "The hybrid's gaps of these glasses can miss those of real films by about 2 eV either way. Silica's is 9.9 eV against a measured 8.9 (Afanas'ev and Stesmans, 2000).", "The quick quench leaves defects in some films, such as molecules of water, or silicon with under four anions."], "against_photoemission": "This very pair wasn't compared. In the check's SiO₂ on multilayer MoTe₂, the insulator's conduction edge over the channel's valence edge is 0.28 eV below one group's measured value. This design may miss by another amount.", "percent_of_stacks_with_a_gap": 100.0, "channel_gap_ev": 1.373, "values": {"electron_barrier_ev": 2.613, "hole_barrier_ev": 3.368, "insulator_gap_ev": 7.354, "density_g_cm3": 4.076, "optical_permittivity": 2.962}, "standard_errors_of_sampling": {"electron_barrier_ev": 0.113, "hole_barrier_ev": 0.113, "insulator_gap_ev": 0.047, "density_g_cm3": 0.04, "optical_permittivity": 0.028}, "standard_deviation_between_stacks_ev": 0.362, "with_the_glass_edges_from": {"r2scan": {"electron_barrier_ev": 1.656, "hole_barrier_ev": 1.815}, "hse06": {"electron_barrier_ev": 2.105, "hole_barrier_ev": 2.563}, "dielectric_dependent_pbe0_at_rest": {"electron_barrier_ev": 2.742, "hole_barrier_ev": 3.507}}, "partly_crystallised_but_counted_with_the_rest": {"stacks": "0 of 16", "cells_of_the_glass": "0 of 6"}, "estimate_for_four_sheets": {"how": "No such stack was calculated. Four free sheets' edges are placed by the potentials at their outermost sheet's atoms, in the monolayer's line-up. They are from a 6×6 k-mesh, which can widen the gap by about 0.1 eV.", "electron_barrier_ev": 2.633, "hole_barrier_ev": 3.361, "channel_gap_ev": 1.36}, "definitions": "The barrier for holes is the channel's valence edge less the insulator's, and that for electrons is the insulator's conduction edge less the channel's. By our own rule, the glass's valence edge passes over one filled level for every 20 anions, which in oxides usually puts it 0.2 to 0.7 eV under the highest, and with nitrogen can put it further. Its conduction edge passes over up to as many empty levels that are spread over fewer than ten atoms.", "run_times": ["r²SCAN and HSE06 on the channel in our DFT code, 2 runs (3 to 12 atoms): 17 to 235 s each on 16 vCPUs (AMD EPYC, Intel Xeon).", "melt, quench and vibrations of the glass with PET-MAD, 6 runs (112 atoms): 1,949 to 2,708 s each on 4 vCPUs (AMD EPYC).", "r²SCAN relaxation of the glass in our DFT code, 6 runs (112 atoms): 209 to 543 s each on 16 vCPUs (AMD EPYC).", "levels of the glass in our DFT code, once with HSE06 and twice with dielectric-dependent PBE0, 6 runs (112 atoms): 307 to 638 s each on 16 vCPUs (AMD EPYC).", "melt and quench of the film with PET-MAD, 16 runs (152 atoms): 1,329 to 2,670 s each on 4 vCPUs (AMD EPYC, Intel Xeon).", "relaxation of the sheet on the film with PET-MAD and D3, 16 runs (188 atoms): 580 to 954 s each on 4 vCPUs (AMD EPYC).", "r²SCAN+rVV10 relaxation of the stack in our DFT code, 16 runs (188 atoms): 109 to 526 s each on 16 vCPUs (AMD EPYC, Intel Xeon)."]}